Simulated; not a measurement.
{"formula": "SrTaO3", "space_group": "Imma", "property": "electric field gradients and quadrupole couplings", "method": {"name": "r²SCAN", "program": "dft", "known_error": "In our tests on 74 crystals, 83 quadrupole couplings of various elements lay typically 10% from the measured ones, and within 25% four times in five, though small ones can be far off."}, "notes": ["The gradients are for atoms at rest. Vzz is the tensor's principal value of largest size. A coupling is the size of eQVzz/h, for the isotope's tabulated quadrupole moment Q (Stone, IAEA, INDC(NDS)-0833, 2021). A site's number counts its element's sites in the structure's order.", "Spin–orbit coupling is left out, which can move the gradients at and beside Ta. In our tests it moved some heavy elements' by next to nothing, and Bi's in Bi₂Se₃ by over half."], "caution": "Some of these results are doubtful; see the notes after them.", "values": {"sites": {"Sr": {"Vzz_1e21_V_per_m2": -0.71, "asymmetry": 0.45, "isotope": "87Sr", "quadrupole_coupling_size_MHz": 5.26, "highest_NQR_line_MHz": 0.862}, "Ta": {"Vzz_1e21_V_per_m2": 0.4, "asymmetry": 0.62, "isotope": "181Ta", "quadrupole_coupling_size_MHz": 30.8, "highest_NQR_line_MHz": 6.34}, "O1": {"Vzz_1e21_V_per_m2": -0.33, "asymmetry": 0.84, "Vzz_axis": "along c", "isotope": "17O", "quadrupole_coupling_size_MHz": 0.201, "highest_NQR_line_MHz": 0.055}, "O2": {"Vzz_1e21_V_per_m2": 0.3, "asymmetry": 0.13, "Vzz_axis": "towards a neighbouring Ta", "isotope": "17O", "quadrupole_coupling_size_MHz": 0.187, "highest_NQR_line_MHz": 0.056}}}, "structure": {"cell": {"a": 5.693, "b": 8.045, "c": 5.708}, "sites": [["Sr", "4e", 0, 0.25, 0.4993], ["Ta", "4a", 0, 0, 0], ["O", "4e", 0, 0.25, 0.9712], ["O", "8g", 0.25, 0.0147, 0.25]], "relaxed_in": "r²SCAN", "starting_structure": "a calculated one from the Open Quantum Materials Database"}, "ground_state": {"method": "r²SCAN", "program": "dft", "energy_above_hull_meV_per_atom": 73, "magnetic_order": "none"}, "notes_on_the_results": {"notes": ["By Löwdin's projections, O1's p orbital along the axis of Vzz holds 1.67 electrons, and the two across it 1.65 each on average; O2's p orbital along the axis of Vzz holds 1.63 electrons, and the two across it 1.67 each on average. These counts move charge from anions to cations, so they compare only between sites with like neighbours, and to about 0.03 electron. In our tests an imbalance of under 0.2 electron followed the gradient poorly.", "At Sr and Ta, a coarser mesh of k-points may change the gradient by up to a quarter, or by 0.04 × 10²¹ V/m² where it is small.", "Where the asymmetry is near 1, Vzz's sign and axis say little."]}, "run_times": {"this_property": ["r²SCAN single point with electric field gradients, 2 runs (10 atoms): 14 s (11×11×11 k-mesh) and 15 s (2,800 k-points) on 16 vCPUs (AMD EPYC).", "r²SCAN single point (10 atoms, 9×9×9 k-mesh): 21 s on 4 vCPUs (AMD EPYC).", "Together these used 9.1 vCPU-minutes."]}}